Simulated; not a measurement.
{"formula": "Re4Si7", "space_group": "Cm", "property": "refractive index and optical absorption", "method": {"name": "r²SCAN by independent particles, moved to HSE06's gap, without excitons, local fields, phonons or spin–orbit coupling", "program": "dft", "known_error": "In our tests on 54 crystals with direct gaps over 1.2 eV, it missed the refractive index measured below the gap by 3% on average, while Abbe numbers were about a quarter too high, and absorption near the edge was often only half the measured."}, "notes": ["Coordinates of k are in the reciprocal axes of the conventional cell.", "The remaining notes are on the crystal's structure and ground state.", "The ground state's two gaps alone don't show whether spin–orbit coupling has inverted the bands.", "In an intermetallic compound, boride, carbide or silicide of a transition metal, the gap in r²SCAN can be too wide as well as too narrow."], "caution": "Some of these results are doubtful; see the notes after them.", "values": {"refractive_index_at_long_wavelengths": 4.17, "electronic_permittivity": 17.4, "refractive_index_at_589_nm": 4.73, "refractive_index_at_589_nm_by_polarisation": {"at 20° from a": 4.18, "along b": 4.26, "at 23° from c": 5.62}, "birefringence_at_long_wavelengths": 0.386, "birefringence_at_589_nm": 1.437, "abbe_number": null, "onset_of_direct_absorption_at_1_per_μm_eV": 0.99, "onset_above_band_gap_eV": 0.47, "onset_of_direct_absorption_at_10_per_μm_eV": 2.07, "direct_absorption_at_589_nm_per_μm": 11, "efficiency_of_an_ideal_solar_cell_0.5_μm_thick_by_direct_absorption_percent": 11.2}, "structure": {"cell": {"a": 23.246, "b": 3.122, "c": 8.311, "beta": 92.63}, "sites": [["Re", "2a", 0, 0, 0], ["Re", "2a", 0.1178, 0, 0.8586], ["Re", "2a", 0.2455, 0, 0.7341], ["Re", "2a", 0.369, 0, 0.6117], ["Re", "2a", 0.4954, 0, 0.4799], ["Re", "2a", 0.6193, 0, 0.3753], ["Re", "2a", 0.7488, 0, 0.2482], ["Re", "2a", 0.8689, 0, 0.1177], ["Si", "2a", 0.0376, 0, 0.286], ["Si", "2a", 0.0771, 0, 0.5733], ["Si", "2a", 0.2002, 0, 0.4341], ["Si", "2a", 0.2813, 0, 0.0326], ["Si", "2a", 0.3298, 0, 0.3183], ["Si", "2a", 0.4506, 0, 0.185], ["Si", "2a", 0.5276, 0, 0.7794], ["Si", "2a", 0.5799, 0, 0.0792], ["Si", "2a", 0.6628, 0, 0.6644], ["Si", "2a", 0.6797, 0, 0.0223], ["Si", "2a", 0.7854, 0, 0.5359], ["Si", "2a", 0.8247, 0, 0.8312], ["Si", "2a", 0.9148, 0, 0.4157], ["Si", "2a", 0.9248, 0, 0.7935]], "relaxed_in": "r²SCAN", "starting_structure": "a calculated one from the Materials Project"}, "ground_state": {"method": "r²SCAN", "program": "dft", "energy_above_hull_meV_per_atom": 71, "magnetic_order": "none"}, "notes_on_the_results": {"notes": ["Every transition is moved up by 0.40 eV, which makes the least direct gap 0.76 eV, as in HSE06. The band gap in HSE06 is 0.52 eV, and without phonons nothing is absorbed between the two.", "The transition across r²SCAN's least direct gap, at a point near k = (0.67, 0, −0.22), is weak: its Kane energy 2|p|²/m is 0.04 eV, as a mean over polarisations. The first transition at that point whose mean Kane energy is 1 eV or more lies 0.79 eV higher.", "Some polarisation reaches 1 per μm at 0.97 eV, and at 1.49 eV all of them do, a spread of 0.52 eV. The first polarisation lies at 22° from a and the last at 19° from c, 85° apart.", "Up to 8 eV, the mean ε₂, smoothed by 0.1 eV, has a peak of 22 at 5.6 eV.", "Light of 589 nm lies above the direct gap, so the index there is the real part of a complex one, which we haven't tested and which can change fast with the wavelength. The mean index rises by 0.0360 from 656 to 486 nm, for an Abbe number of 103.8, which doesn't count, since the crystal absorbs at or near those wavelengths.", "Sunlight (AM1.5G) offers 66.3 mA/cm² above the band gap of 0.52 eV, of which a film 500 nm thick on a mirror, with no reflection at its front, absorbs 48.8 by direct transitions. With only the radiative loss of a perfect absorber with that gap, a film's efficiency would be 11.2%. That is as uncertain as the absorption near the edge.", "The shift exceeds the gap that it corrects, so the strength of the absorption near the edge is uncertain. If p, d or f levels of Re form a band edge, spin–orbit coupling mixes them, which can brighten a weak or forbidden transition, though not one that parity forbids, and can shrink the spread between polarisations.", "Spin–orbit coupling, which is left out, narrows the least direct gap by 0.05 eV, and may move the onsets by as much.", "The onsets share the error of HSE06's gap. In our tests on 27 semiconductors to which it gave under 1 eV, HSE06 missed the measured gap by 0.2 eV on average.", "The remaining notes are on the crystal's structure and ground state.", "The crystal lies 71 meV per atom above another structure of this formula, one from the Materials Project in space group Cm too but with its atoms arranged differently."]}, "run_times": {"this_property": ["HSE06 single point with band energies, 3 runs (22 atoms, 80 k-points): from 46 s (bands at 11 k-points) to 51 s (bands at 10 k-points) on 32 vCPUs (AMD EPYC), summing to 2.5 min.", "r²SCAN single point with independent-particle optics (22 atoms, 144 k-points, 194 bands, k·p interpolation between the k-points): 65 s on 16 vCPUs (AMD EPYC).", "r²SCAN single point with independent-particle optics (22 atoms, 144 k-points, 1 k-point for the optics, 66 empty bands): 33 s on 16 vCPUs (AMD EPYC).", "Together these used 1.7 vCPU-hours."]}}